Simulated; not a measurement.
{"formula": "MgWO4", "space_group": "P2/c", "property": "point defect", "of": {"defect": "interstitial H"}, "method": {"name": "DD-RSH-CAM supercell at one k-point, with the atoms held where r²SCAN left them after a search in PBEsol, and corrected for its size", "program": "VASP 6.6.1, with our DFT code for the band gap and the permittivities, and pydefect 0.10.1 for the correction", "known_error": "This sort of defect wasn't checked systematically, but donors' levels deeper than 0.1 eV were 0.4 eV from measured ones on average, and anion vacancies' 0.2 eV."}, "notes": ["Charges from +1 to −1 were calculated, in a supercell of 96 atoms whose images lie 11.0 Å apart. There, at one mean-value k-point, away from Γ, VASP relaxed twelve defect structures with PBEsol, and then, with r²SCAN, the best at each charge that the defect held. A relaxation stops, often at its first step in the second functional, once it is predicted to gain under 4 meV more in the first or 8 meV in the second, and that gain is counted. One that runs out of steps may have up to 50 meV left. The size correction (after Kumagai and Oba) uses a static permittivity of 10.9 to 18.2 by axis.", "Only its likeliest places were calculated, so a lower one may have been missed. Only the nearest neighbours are listed, so longer bonds may be left out.", "The remaining notes are on the crystal's structure and ground state.", "In a wide-gap oxide of Ti, V, Nb, Ta, Mo or W, the gap in r²SCAN is typically 0 to 15% below the measured edge of absorption, by our tests."], "caution": "Some of these results are doubtful; see the notes after them.", "values": {"host_band_gap_eV": 6.16, "stable_charges": [1, 0], "further_charges_may_be_stable": true, "transition_levels": [{"charges": "+1/0", "above_valence_band_eV": 4.64, "below_conduction_band_eV": 1.53}]}, "structure": {"cell": {"a": 4.685, "b": 5.687, "c": 4.923, "beta": 90.5}, "sites": [["Mg", "2e", 0, 0.1713, 0.25], ["W", "2f", 0.5, 0.6827, 0.25], ["O", "4g", 0.243, 0.1229, 0.5995], ["O", "4g", 0.284, 0.3926, 0.0633]], "relaxed_in": "r²SCAN", "starting_structure": "a measured one from the Crystallography Open Database"}, "ground_state": {"method": "r²SCAN", "program": "our DFT code", "energy_above_hull_meV_per_atom": 0, "magnetic_order": "none"}, "notes_on_the_results": {"notes": ["VASP then ran DD-RSH-CAM on four of the defect's structures and on the perfect cell, with the atoms held. Those are the states that were stable in r²SCAN or might become so, and the hybrid hasn't tested any other charge. The valence-band top is the perfect cell's highest level, moved by r²SCAN's step from its k-point to the true top, and the gap of 6.2 eV is DD-RSH-CAM's by our DFT code. These values leave out spin–orbit coupling, which narrows the ground state's gap by 0.02 eV. DD-RSH-CAM's share of exact exchange falls from 100% at short range to 24% at long range, which is the inverse of the crystal's electronic permittivity, and is half way between at 0.3 Å. Where a band edge is made of d levels whose shell isn't full, DD-RSH-CAM's gap can be far too wide: by 1 to 3 eV in the monoxides from MnO to NiO (Liu et al., 2020, J. Phys.: Condens. Matter 32, 015502). In our tests it is 0.7 eV too wide in TiO₂, whose shell is empty, and in LiCoO₂, whose cobalt has no moment, it is 6.5 eV where HSE06 gives 4.2.", "As the Fermi level rises through the gap, the defect's charge goes from +1 to 0. (+1/0) lies 4.64 eV above the valence-band top and 1.53 eV below the conduction-band bottom. No negative state was found to be stable in the gap (but no starting structure put a second electron into the first one's distortion).", "Counting from the valence-band top, the study from r²SCAN's energies, in HSE06's gap of 4.8 eV, has (+1/0) at 3.79 eV. That puts (+1/0) 1.06 eV below HSE06's conduction-band bottom. That study's energy at a charge of 0 isn't plain r²SCAN's, whose self-interaction tends to spread a carrier. The trapped electron's energy is taken from its orbital, as calculated in the same structure without that carrier.", "At a charge of +1, it has 1 O at 1.04 Å. At a charge of 0, with one unpaired electron and 81% of the atoms' spin on one W, it has 1 O at 1.00 Å.", "At a charge of −1, DD-RSH-CAM leaves a force of 0.7 eV/Å, net of any in the perfect cell, on an atom of a localised state that misses being stable by 0.34 eV, so that state might gain up to some tenths of an eV by relaxing. With self-interaction taken out, the study in r²SCAN traps an electron 1.06 eV from the conduction-band bottom, at a charge of 0. Methods can differ by half an eV or more on such a carrier, even on one structure.", "The remaining notes are on the crystal's structure and ground state.", "Only estimates put some other structures of this formula higher, so one may still be lower. They rest partly on a stored DFT result in our DFT code's r²SCAN, and partly on a structure that a learned potential relaxed, and DFT didn't."]}, "run_times": {"this_property": ["Our DFT code, r²SCAN DFPT permittivity and Born charges with their ground state (12 atoms, 72 k-points, further k-points of its own for the field's response): 17 s on 4 vCPUs (Intel Xeon 6975P-C).", "Our DFT code, RPA@r²SCAN dielectric matrix at one q-point with its ground state (12 atoms, 4 k-points, 1,177 empty bands, 150 eV screening cutoff): 17 s on 16 vCPUs (AMD EPYC).", "Our DFT code, DD-RSH-CAM single point (12 atoms, 48 k-points): 25 s on 16 vCPUs (AMD EPYC).", "Our DFT code, DD-RSH-CAM's screened stand-in single point with band energies (12 atoms, 48 k-points, bands at 4 k-points): 41 s on 16 vCPUs (AMD EPYC).", "Our DFT code, r²SCAN single point (12 atoms, 72 k-points): 5 s on 4 vCPUs (AMD EPYC).", "Our DFT code, HSE06 single point with band energies (12 atoms, 48 k-points, bands at 4 k-points): 36 s on 16 vCPUs (AMD EPYC).", "Our DFT code, r²SCAN single point with band energies (12 atoms, 160 k-points, bands at 4 k-points): 8 s on 4 vCPUs (AMD EPYC).", "Our DFT code, r²SCAN DFPT Γ-point phonons, permittivity and Born charges with their ground state (12 atoms, 72 k-points, further k-points of its own for the field's response): 18 s on 16 vCPUs (AMD EPYC).", "pydefect, finite-size charge corrections, 22 runs: 2 to 4 s each on 4 vCPUs (AMD EPYC), summing to 57 s.", "Its runs, timed or not, include those on the perfect crystal, and the semilocal search for the defect's structures."]}}